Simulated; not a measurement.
{"formula": "Rb4Th2(P2Se6)3", "space_group": "P-1", "property": "doping limits", "method": {"name": "r²SCAN+rVV10 supercells of the charged native defects, at one k-point, corrected for their size, and set against HSE06's band edges", "program": "VASP 6.6.1, with our DFT code for the band edges and the permittivity, and pydefect 0.10.1 for the correction", "known_error": "Where two crystals' limits differed by 0.75 eV or more, the one with the lower value had reached the higher measured carrier density in 26 of 26 p-type pairs, mostly against three oxides, and 36 of 47 n-type ones, and in wide gaps the limits can be too hopeful by 0.7 eV or more."}, "notes": ["A limit is the Fermi level at which the first of these native defects costs nothing, and says nothing of whether a dopant dissolves or is shallow.", "The remaining notes are on the crystal's structure and ground state.", "A measured crystal that otherwise matches it is reported with a distortion to a lower symmetry, which the calculated one lacks.", "The gap in r²SCAN+rVV10 is typically 20 to 30% too narrow, by our tests."], "structure": {"cell": {"a": 10.3, "b": 10.546, "c": 16.693, "alpha": 90.4, "beta": 107.74, "gamma": 91.85}, "sites": [["Rb", "2i", 0.0239, 0.2521, 0.0321], ["Rb", "2i", 0.2585, 0.3186, 0.3705], ["Rb", "2i", 0.296, 0.8296, 0.6522], ["Rb", "2i", 0.4541, 0.7394, 0.9597], ["Th", "2i", 0.1948, 0.7755, 0.2784], ["Th", "2i", 0.2266, 0.2813, 0.6705], ["P", "2i", 0.0444, 0.9579, 0.7739], ["P", "2i", 0.0704, 0.5764, 0.4906], ["P", "2i", 0.2154, 0.085, 0.8512], ["P", "2i", 0.2739, 0.5695, 0.1218], ["P", "2i", 0.4599, 0.4948, 0.2152], ["P", "2i", 0.4911, 0.9285, 0.4466], ["Se", "2i", 0.0053, 0.9419, 0.351], ["Se", "2i", 0.0126, 0.2454, 0.4858], ["Se", "2i", 0.0313, 0.5647, 0.3518], ["Se", "2i", 0.0996, 0.7644, 0.7789], ["Se", "2i", 0.1105, 0.2711, 0.8271], ["Se", "2i", 0.1139, 0.0019, 0.1673], ["Se", "2i", 0.1237, 0.5171, 0.1871], ["Se", "2i", 0.2448, 0.4886, 0.0001], ["Se", "2i", 0.2734, 0.0296, 0.9793], ["Se", "2i", 0.2725, 0.5155, 0.5657], ["Se", "2i", 0.2945, 0.1129, 0.5379], ["Se", "2i", 0.2959, 0.7768, 0.1279], ["Se", "2i", 0.3574, 0.4507, 0.8195], ["Se", "2i", 0.3692, 0.7668, 0.4687], ["Se", "2i", 0.3741, 0.0831, 0.7886], ["Se", "2i", 0.3789, 0.0112, 0.3269], ["Se", "2i", 0.4181, 0.2947, 0.2186], ["Se", "2i", 0.468, 0.6175, 0.3277]], "relaxed_in": "r²SCAN+rVV10", "starting_structure": "a measured one from the Crystallography Open Database"}, "values": {"host_band_gap_eV": 2.33, "p_type_limit_above_valence_band_eV": null, "n_type_limit_below_conduction_band_eV": null, "growth_for_these_limits": "the best for each doping", "are_only_lower_bounds": true}, "ground_state": {"method": "r²SCAN+rVV10", "program": "our DFT code", "energy_above_hull_meV_per_atom": 0, "magnetic_order": "none"}, "notes_on_the_results": {"notes": ["The limits are from vacancies of Rb, Th, P and Se; the vacancy of a whole P₂Se₆ group; interstitial Rb, Th, P and Se; the antisites Rb on P, Rb on Se, Th on Rb, Th on P, Th on Se, P on Rb, P on Th, P on Se, Se on Rb, Se on Th, Se on P and Rb on Th. Of the sites of Rb, Th, P and Se, only three each were calculated. Net charges are in brackets, with any spin. The elements' usual charges are no guide here, so each is taken with its electrons paired at growing charges of both signs, up to one that is too great for it, and beyond 4 only as far as its ions' full charges lead. One that involves only Rb or Th keeps its usual charge, though. Unpaired electrons are tried where one of those states has a level for them. A listed state needn't be the defect's stable one anywhere in the gap, and at a high charge may include carriers that the host traps beside it. A defect that rebuilds its bonds in a way that wasn't calculated may cost less, which would make a limit too hopeful. No group was calculated as an interstitial. The supercell has 60 atoms, and its images lie 10.3 Å apart. There, at one mean-value k-point, away from Γ, VASP relaxed 460 defect structures with PBEsol, and then, with r²SCAN+rVV10, each defect's best at each charge that it held. A relaxation stops, often at its first step in the second functional, once it is predicted to gain under 4 meV more in the first or 8 meV in the second, and that gain is counted. One that runs out of steps may have up to 50 meV left. The size correction (after Kumagai and Oba) uses a static permittivity of 9.2 to 11.9 by axis.", "Aligned by the mean electrostatic potential, HSE06's valence-band top lies 0.29 eV below r²SCAN+rVV10's, and its conduction-band bottom 0.26 eV above r²SCAN+rVV10's, whose gap is 1.78 eV with the supercell's settings. These values leave out spin–orbit coupling, which hardly changes the ground state's gap. The chemical potentials are bounded by the crystal's competing phases, calculated in our DFT code with r²SCAN+rVV10 at 0 K. Any lower form of its own formula is ignored.", "p-type limit: not settled, since the whole cell rearranged around one form of interstitial Th (4+), P on Th (3+), one form of P on Se (7+), one form of Se on Th (2+) and Se on Th (4+), which might pin first. The structures that did settle put it at 0.01 eV or more, counted from the valence-band top into the gap. With the Fermi level at that value, interstitial Rb (+), interstitial Se (2+) and Th on Rb (3+) cost nothing. This is with chemical potentials, counted from the elements at 0 K, of −3.03 eV for Rb, −6.72 eV for Th, −0.12 eV for P and −0.04 eV for Se, in equilibrium with solid PSe from the Materials Project.", "In that growth, with the Fermi level at the valence-band top, the formation energies, in the order in which the donors would pin it, are −0.01 eV for interstitial Rb (+), −0.02 eV for interstitial Se (2+), −0.02 eV for Th on Rb (3+), 0.12 eV for Se on Rb (+), 0.73 eV for P on Rb (4+), 0.66 eV for interstitial P (3+), 0.50 eV for the Se vacancy (2+), 0.75 eV for P on Rb (3+, spin 1/2), 1.29 eV for interstitial P (5+), 0.52 eV for P on Rb (2+), 0.85 eV for Se on Rb (3+), 1.30 eV for Se on Rb (4+, spin 1/2), 1.13 eV for the Se vacancy (3+, spin 1/2), 2.02 eV for P on Se (5+), 1.63 eV for P on Se (4+, spin 1/2), 0.89 eV for Rb on Se (2+, spin 1/2), 0.90 eV for Th on Rb (2+, spin 1/2), 0.45 eV for the P vacancy (+), 0.46 eV for the Se vacancy (+, spin 1/2), 0.47 eV for interstitial Se (+, spin 1/2), 2.95 eV for P on Se (6+, spin 1/2), 3.51 eV for P on Se (7+), 1.55 eV for P on Se (3+), 1.60 eV for Rb on P (3+, spin 1/2), 2.68 eV for Rb on P (5+, spin 1/2), 1.70 eV for Rb on Se (3+), 1.19 eV for interstitial P (2+, spin 1/2), 1.85 eV for Se on P (3+), 1.26 eV for Se on Th (2+), 2.59 eV for Rb on P (4+), 2.62 eV for interstitial Th (4+), 1.32 eV for P on Se (2+, spin 1/2), 1.47 eV for Rb on P (2+), 0.74 eV for P on Rb (+, spin 1/2), 3.16 eV for the P₂Se₆ vacancy (4+), 0.80 eV for P on Th (+), 3.29 eV for Th on Se (4+), 0.83 eV for Se on P (+), 0.95 eV for Rb on Se (+), 6.01 eV for Th on Se (6+), 3.02 eV for interstitial Th (3+, spin 1/2), 1.03 eV for interstitial P (+), 3.17 eV for Th on P (3+), 5.30 eV for Th on Se (5+, spin 1/2), 1.08 eV for P on Se (+), 3.47 eV for Th on Se (3+, spin 1/2), 1.48 eV for Se on Th (+, spin 1/2), 3.23 eV for Th on P (2+, spin 1/2), 3.79 eV for Th on Se (2+), 3.59 eV for Th on P (+) and 5.10 eV for Th on Se (+, spin 1/2). Where a defect costs more at a greater charge, by these energies it never takes that charge with the Fermi level in the gap. For the P₂Se₆ vacancy (2+), the P₂Se₆ vacancy (3+), a lower form of Th on P (+), a lower form of Th on Se (6+) and a lower form of P on Th (+) there is only a rough estimate from PBEsol, by which each would pin the Fermi level later. Interstitial Rb (+) has 7 Se at 3.29 to 3.80 Å and 1 Rb at 3.56 Å, and one Rb atom has moved 1.1 Å away from it.", "n-type limit: not settled, since the whole cell rearranged around one form of the Se vacancy (4−), which might pin first. The structures that did settle put it at 0.74 eV or more, counted from the conduction-band bottom into the gap. With the Fermi level at that value, the Rb vacancy (−) and Rb on Th (3−) cost nothing. This is with chemical potentials, counted from the elements at 0 K, of −2.78 eV for Rb, −5.66 eV for Th, 0.00 eV for P and −0.25 eV for Se, in equilibrium with elemental P and solid Th₂Se₅ from the Materials Project.", "In that growth, with the Fermi level at the conduction-band bottom, the formation energies, in the order in which the acceptors would pin it, are −0.74 eV for the Rb vacancy (−), −2.22 eV for Rb on Th (3−), −1.83 eV for the Th vacancy (4−), −0.83 eV for Se on Th (2−), −1.15 eV for the P vacancy (3−), −0.68 eV for Rb on Th (2−, spin 1/2), −1.00 eV for the Th vacancy (3−, spin 1/2), −0.66 eV for the Se vacancy (2−), −0.93 eV for P on Se (3−), −1.03 eV for the Se vacancy (4−), −0.50 eV for the P vacancy (2−, spin 1/2), −0.74 eV for P on Th (3−), −0.84 eV for Se on Th (4−), −0.84 eV for the P vacancy (5−), −0.17 eV for the P vacancy (−), −0.20 eV for Se on P (3−), −0.22 eV for P on Rb (4−), −0.20 eV for Se on Th (6−), −0.10 eV for Se on Rb (3−), −0.01 eV for P on Se (−), −0.02 eV for Se on P (5−), 0.01 eV for interstitial Se (2−), 0.02 eV for P on Th (−), 0.20 eV for Se on P (4−, spin 1/2), 0.11 eV for P on Rb (2−), 0.43 eV for Se on P (6−, spin 1/2), 0.31 eV for P on Rb (3−, spin 1/2), 0.64 eV for Se on P (2−, spin 1/2), 1.04 eV for Th on P (3−), 1.66 eV for Rb on P (4−), 0.69 eV for Se on Rb (−), 0.78 eV for interstitial P (−), 0.82 eV for Se on Th (−, spin 1/2), 1.71 eV for Th on P (2−, spin 1/2), 0.91 eV for interstitial Se (−, spin 1/2), 0.99 eV for P on Rb (−, spin 1/2), 2.13 eV for Rb on P (2−), 1.16 eV for Se on P (−), 1.49 eV for Rb on Se (−), 2.24 eV for Th on P (−) and 2.66 eV for Rb on P (−, spin 1/2). Where a defect costs more at a greater charge, by these energies it never takes that charge with the Fermi level in the gap. For the P₂Se₆ vacancy (2−), the P₂Se₆ vacancy (4−), interstitial P (3−), interstitial Se (4−), a lower form of Rb on P (4−), Rb on P (3−), Rb on Se (3−), Th on Se (2−), Th on Se (4−), P on Rb (5−), a lower form of Se on Th (6−), a lower form of Se on P (5−) and Se on P (7−) there is only a rough estimate from PBEsol, by which each would pin the Fermi level later. Around the Rb vacancy (−), its 9 nearest Se (at first 3.37 to 3.98 Å away) move by up to 0.1 Å outwards and 0.2 Å inwards, and its 3 nearest P (at first 3.94 to 4.01 Å away) move about 0.05 Å inwards.", "The P vacancy (3+), the P vacancy (2+), the Se vacancy (4+), interstitial P (4+), interstitial Se (4+), interstitial Se (3+), Rb on Se (4+), Se on Rb (2+) and Se on P (2+) are left out, since each doesn't hold that charge here, and takes electrons from the valence band or from distant atoms. The Se vacancy (−), the Se vacancy (3−), P on Th (2−), P on Se (2−), Se on Rb (2−), Se on Th (3−) and Se on Th (5−) are left out, since each doesn't hold that charge here, and gives electrons to the conduction band or to distant atoms. The P vacancy (4−) is left out, since it gave no energy, so a limit may in truth lie deeper in the gap. Whether a defect holds a charge was tested only in PBEsol or r²SCAN, so a state that is left out might be held with the Fermi level between r²SCAN's band edge and HSE06's. A hole or an electron in a wide orbital that is made of a band's own states is taken to move with that band's edge from r²SCAN to HSE06. The formation energies above include that change, which is 0.58 eV for the Se vacancy (3+, spin 1/2), 0.29 eV for interstitial P (2+, spin 1/2), 0.29 eV for Rb on P (3+, spin 1/2), 0.58 eV for Rb on Se (3+), 0.29 eV for Th on Se (5+, spin 1/2), 0.29 eV for P on Rb (3+, spin 1/2), 0.29 eV for P on Se (6+, spin 1/2), 0.58 eV for Se on Rb (3+), 0.87 eV for Se on Rb (4+, spin 1/2), 0.58 eV for Se on P (3+) and 0.29 eV for Rb on Th (2−, spin 1/2).", "The remaining notes are on the crystal's structure and ground state.", "The crystal's relaxation began in space group P1 with 60 atoms in the primitive cell, and ended within 0.03 Å of the higher symmetry of space group P-1."]}, "run_times": {"this_property": ["Our DFT code, r²SCAN single point (60 atoms, 9 k-points): 5 s on one H100 GPU.", "Our DFT code, r²SCAN single point (60 atoms, 24 k-points): 73 s on 16 vCPUs (Intel Xeon).", "Our DFT code, r²SCAN single point with band energies, 4 runs (60 atoms): from 32 s (12 k-points, bands at 4 k-points) to 3.4 min (9 k-points, bands at 15 k-points) on 16 vCPUs (AMD EPYC), summing to 7.5 min.", "Our DFT code, HSE06 single point with band energies (60 atoms, 4 k-points, bands at 3 k-points): 37 min on 32 vCPUs (AMD EPYC).", "Our DFT code, r²SCAN DFPT Γ-point phonons, permittivity and Born charges with their ground state (60 atoms, 12 k-points, further k-points of its own for the field's response): 35 s on one H100 GPU.", "pydefect, finite-size charge corrections, 555 runs: 2 to 3 s each on 4 vCPUs (AMD EPYC), summing to 22 min.", "Its runs, timed or not, include those on the perfect crystal, and any on an element, but not those behind its hull of competing phases."]}}